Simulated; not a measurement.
{"formula": "Na2Rh2SnO6", "space_group": "C2/m", "property": "spin–orbit splittings at the band edges", "method": {"name": "r²SCAN with spin–orbit coupling", "program": "dft", "known_error": "In our tests on 11 semiconductors with no atom heavier than tellurium, r²SCAN's split-off energies were typically 5% under the measured ones (in Carrier and Wei, arXiv:cond-mat/0403409), while its gaps are usually too narrow, and its spin splittings have had only one test against measurement (Sakano et al., arXiv:1205.3005)."}, "notes": ["The bands, and so the gap, were made self-consistent with spin–orbit coupling, with no atom moved.", "The crystal has an inversion, which with time reversal keeps every level twofold, so no band's spins are split.", "Coordinates of k are in the reciprocal axes of the conventional cell.", "The remaining notes are on the crystal's structure and ground state.", "In our tests on compounds of Rh, Ir, Pd, Pt or Au with oxygen or a halogen, the gap in r²SCAN was typically 30 to 50% narrower than HSE06's, which may itself be too wide."], "values": {"r²SCAN_gap_without_the_coupling_eV": 2.09, "r²SCAN_gap_with_the_coupling_eV": 2.08, "valence_top_at": "near k = (0.02, 1, 0.36)", "conduction_bottom_at": "near k = (0.72, 0, −0.3)", "valence_spin_splitting_meV": 0, "valence_spin_splitting_coefficient_α_eV_Å": 0, "conduction_spin_splitting_meV": 0, "conduction_spin_splitting_coefficient_α_eV_Å": 0}, "structure": {"cell": {"a": 5.345, "b": 9.353, "c": 5.719, "beta": 109.93}, "sites": [["Na", "4g", 0, 0.1734, 0], ["Rh", "4h", 0, 0.334, 0.5], ["Sn", "2c", 0, 0, 0.5], ["O", "4i", 0.2606, 0, 0.303], ["O", "8j", 0.2357, 0.171, 0.6943]], "relaxed_in": "r²SCAN", "starting_structure": "a calculated one from the Alexandria database"}, "ground_state": {"method": "r²SCAN", "program": "dft", "energy_above_hull_meV_per_atom": 12, "magnetic_order": "none"}, "notes_on_the_results": {"notes": ["Without the coupling, neither edge is a threefold level that lies clear of the other bands, so no split-off energy is given."]}, "run_times": {"this_property": ["r²SCAN+SOC single point with band energies (11 atoms, 80 k-points, with a search for the band edges over many further k-points): 17 s on 16 vCPUs (Intel Xeon)."]}}